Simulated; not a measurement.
{"material": "amorphous Al₆₃Hf₂₂Ti₁₀La₅ oxide", "family": "amorphous high-κ oxides", "design": {"base": "Al", "second": "La", "second_percent": 5, "third": "Ti", "third_percent": 10, "fourth": "Hf", "fourth_percent": 22, "nitrogen": 0}, "nominal_atomic_percent": {"Al": 23.68, "Hf": 8.27, "La": 1.88, "O": 62.41, "Ti": 3.76}, "method": "The learned potential PET-MAD-S 1.6 cooled 6 melts of about 101 atoms (starting temperature 3000 to 4400 K) at 66 to 97 K/ps, with its pressure corrected to DFT's, to 45% of their starting temperature, and then to 300 K in a few ps. r²SCAN+rVV10 then relaxed each glass's atoms and volume at 0 K. Springs kept the hot anions from pairing. So fast a quench leaves more disorder than a real glass has, and the composition may really crystallise or unmix. VASP then calculated the cells in r²SCAN+rVV10 at one k-point, without spin. A cell counts as relaxed if no force is over 0.15 eV/Å. A learned potential proposes how the ions follow a strain or a field, and directions in which it slides are pinned. That can leave one cell's modulus a fifth too high. The moduli are Voigt's averages, an upper bound. Neighbours are counted within 1.32 times the cation's usual distance to its three nearest anions, and their means are over the cations. The mean bond length averages each kind of bond's median. The formation energy is from the elements' crystals and molecules, whose runs had their own cutoff and k-meshes, with no correction. The electrons' responses are plain r²SCAN's. The spectrum is of independent electrons on a finer mesh, with the empty bands raised by HSE06's shift. Tauc's line is fitted where α is 30,000 to 200,000 per cm, and no gap is given where it ends well below the cells' lowest transitions. The index is at 633 nm, from ε∞ in a finite field, with that spectrum's dispersion.", "check_against_measurements": {"summary": "Against measurements on dense films and bulk glasses of oxides and oxynitrides, this method's mean error, and its root-mean-square error in a change, were: density 1% low and 5% (45 cases); Young's modulus 18% low and 21% (29 cases); index 1% high and 3% (34 cases); dielectric constant κ 3% low and 37% (76 cases); Tauc gap 13% low and 23% (31 cases, and 1 with no value). Over amorphous materials of all sorts, they were 1% high and 2% for 50 bond lengths, and 1% high and 13% for 53 coordination numbers. No formation energy or thermal conductivity was compared.", "properties": {"density": {"bar": "met", "least_change_taken_as_resolved": "12%"}, "Young's modulus": {"bar": "missed, with an error in a change of 21% (23% among films), against a bar of 11% and 64% for predicting no change", "least_change_taken_as_resolved": "26%"}, "refractive index": {"bar": "missed, with an error in a change of 4.1% among films, against a bar of 3.5% and 19% for predicting no change", "least_change_taken_as_resolved": "7%"}, "dielectric constant κ": {"bar": "missed, with an error in a change of 37% (45% among films), against a bar of 15% and 90% for predicting no change", "least_change_taken_as_resolved": "57%"}, "Tauc gap": {"bar": "missed, with an error in a change of 23%, against a bar of 9% and 39% for predicting no change", "least_change_taken_as_resolved": "26%"}, "mean bond length": {"bar": "missed, with an error in a change of 2.7% among films, against a bar of 2% and 22% for predicting no change", "least_change_taken_as_resolved": "4%"}, "mean coordination number": {"bar": "missed, with an error in a change of 13% (15% among films), against a bar of 10% and 69% for predicting no change", "least_change_taken_as_resolved": "17%"}}}, "density_g_per_cm3": {"mean": 5.123, "standard_error": 0.065, "cells": 6}, "youngs_modulus_gpa": {"mean": 141.426, "standard_error": 3.596, "cells": 6}, "refractive_index": {"mean": 1.876, "standard_error": 0.011, "cells": 4}, "static_dielectric_constant": {"mean": 13.349, "standard_error": 0.732, "cells": 4}, "tauc_gap_ev": {"mean": 4.307, "standard_error": 0.197, "cells": 4}, "mean_coordination": {"mean": 5.185, "standard_error": 0.054, "cells": 6}, "mean_bond_length_angstrom": {"mean": 1.951, "standard_error": 0.006, "cells": 6}, "formation_energy_ev_per_atom": {"mean": -3.384, "standard_error": 0.004, "cells": 6}, "reuss_lower_bound_on_youngs_modulus_gpa": 129.57, "neighbours": {"Al": {"O": {"number": 4.608, "median_distance_angstrom": 1.81}}, "Hf": {"O": {"number": 6.2, "median_distance_angstrom": 2.105}}, "La": {"O": {"number": 7.818, "median_distance_angstrom": 2.521}}, "O": {"Al": {"number": 1.748, "median_distance_angstrom": 1.81}, "Hf": {"number": 0.822, "median_distance_angstrom": 2.105}, "La": {"number": 0.228, "median_distance_angstrom": 2.521}, "Ti": {"number": 0.324, "median_distance_angstrom": 1.922}}, "Ti": {"O": {"number": 5.304, "median_distance_angstrom": 1.922}}}, "spectrum": {"note": "Near and below the gap it includes the defect states that so fast a quench leaves.", "photon_energy_ev": [3.3, 3.8, 4.3, 4.8, 5.3, 5.8, 6.3, 6.8, 7.3], "epsilon_2": [0.0, 0.0, 0.006, 0.093, 0.338, 0.718, 0.978, 1.396, 1.857]}, "notes_on_the_results": {"remarks": ["HSE06's highest filled and lowest empty levels at Γ, which may be a defect's, lie 4.43, 4.82, 4.14, 4.70 eV apart in the cells. It puts the six levels on each side of the gap 1.30 eV further apart, on average, than r²SCAN does.", "Tauc's line is fitted to the cells' mean r²SCAN spectrum of independent electrons, raised by that much, where α is 30,000 to 200,000 cm⁻¹. α first reaches 10,000 cm⁻¹ at 4.80 eV and 100,000 cm⁻¹ at 5.85 eV.", "The cells' own indices are 1.844, 1.877, 1.892, 1.891, and those cells' mean density is 5.111 g/cm³."]}, "run_times": ["melt and quench on the learned potential PET-MAD-S 1.6 (with VASP's single points, to correct its pressure), 6 runs (99 to 101 atoms): 6,886 to 7,109 s each on 4 vCPUs (AMD EPYC).", "r²SCAN+rVV10 relaxation in VASP, 6 runs (99 to 101 atoms): 360 to 901 s each on 16 vCPUs (AMD EPYC, Intel Xeon).", "r²SCAN response to a field in VASP, 4 runs (101 atoms): 1,446 to 1,867 s each on 16 vCPUs (AMD EPYC).", "r²SCAN+rVV10 force constants in VASP, 4 runs (101 atoms): 519 to 1,126 s each on 16 vCPUs (AMD EPYC, Intel Xeon).", "r²SCAN+rVV10 elastic constants in VASP, 6 runs (99 to 101 atoms): 1,032 to 1,723 s each on 16 vCPUs (AMD EPYC, Intel Xeon).", "HSE06 levels in VASP, 4 runs (101 atoms): 172 to 239 s each on 16 vCPUs (AMD EPYC, Intel Xeon).", "r²SCAN optical spectrum in VASP, 4 runs (101 atoms): 539 to 1,258 s each on 16 vCPUs (AMD EPYC, Intel Xeon)."]}